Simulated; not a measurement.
{"formula": "Ta3RuPt2", "space_group": "Pmma", "property": "relaxed structure and formation energy", "method": {"name": "r²SCAN", "program": "dft", "known_error": "On alloys and other crystals with few anions or none in our tests, it missed measured formation enthalpies by 0.05 eV per atom and volumes by 1.5% on average. Its competing phases and elements may have used any of our builds. Put on one zero, their energies agreed within 0.13 meV per atom in nine of ten, but about one magnetic run in fifty ended in another state."}, "notes": ["A learned potential took the relaxation's first steps, and DFT finished it. No distortion of lower symmetry was looked for, except any that an order of spins or orbitals brings, so the crystal may be unstable against one.", "The values with spin–orbit coupling rest on a further run, with no atom moved. All the others leave it out.", "The hull is built from a list of measured and predicted phases of these elements, in the same method. Most of those were relaxed by a learned potential and then loosely by DFT, which in a few left the potential's cell as it was.", "In our tests the cohesive energies of 22 transition metals missed by 0.4 eV per atom on average, and a compound carries its elements' errors in proportion.", "The states at the Fermi level are averaged over about 0.1 eV.", "A label such as Ta1 counts that element's sites, in the structure's order.", "The formation energy is relative to bcc Ta, hcp Ru and fcc Pt.", "Our list of phases has no other structure of this formula, so none was compared."], "structure": {"cell": {"a": 13.797, "b": 2.847, "c": 4.9}, "sites": [["Ta", "2e", 0.25, 0, 0.0353], ["Ta", "4i", 0.0896, 0, 0.6611], ["Ru", "2f", 0.25, 0.5, 0.5262], ["Pt", "4j", 0.0807, 0.5, 0.1665]], "relaxed_in": "r²SCAN", "before_relaxation": {"source": "a calculated one from the Open Quantum Materials Database", "space_group": "Pmma", "cell": {"a": 13.864, "b": 2.865, "c": 4.925}, "sites": [["Ta", "2e", 0.25, 0, 0.0342], ["Ta", "4i", 0.0893, 0, 0.6622], ["Ru", "2f", 0.25, 0.5, 0.5274], ["Pt", "4j", 0.0813, 0.5, 0.1671]]}}, "values": {"formation_energy_eV_per_atom": -0.533, "energy_above_hull_meV_per_atom": 70, "cohesive_energy_eV_per_atom": 7.45, "band_gap_eV": 0.0, "states_at_fermi_level_per_eV_per_atom": 0.85, "unenhanced_sommerfeld_coefficient_mJ_per_K2_per_mol_of_atoms": 2.01, "density_g_per_cm3": 17.85, "volume_Å3_per_atom": 16.04, "magnetic_order": "none", "formation_energy_with_spin_orbit_eV_per_atom": -0.536, "band_gap_with_spin_orbit_eV": 0.0, "states_at_fermi_level_with_spin_orbit_per_eV_per_atom": 0.83, "dimensions_of_bonding": 3, "is_polar": false, "nearest_neighbours_Å": {"Ta–Ru": 2.71, "Pt–Pt": 2.76}, "neighbours": {"Ta1": "4 Ru (2 at 2.79 and 2 at 2.87 Å), 4 Pt at 2.81 Å and 4 Ta (2 at 2.85 and 2 at 2.87 Å) [anticuboctahedron]", "Ta2": "2 Ru at 2.71 Å, 6 Pt (2 at 2.81, 2 at 2.86 and 2 at 2.88 Å) and 4 Ta (2 at 2.85, 1 at 2.87 and 1 at 2.93 Å) [cuboctahedron]", "Ru": "8 Ta (4 at 2.71, 2 at 2.79 and 2 at 2.87 Å), 2 Ru at 2.85 Å and 2 Pt at 2.93 Å [anticuboctahedron]", "Pt": "3 Pt (1 at 2.76 and 2 at 2.85 Å), 8 Ta (4 at 2.81, 2 at 2.86 and 2 at 2.88 Å) and 1 Ru at 2.93 Å [cuboctahedron]"}, "lowest_mixture_of_other_formulas": [{"formula": "TaPt", "space_group": "P4/mmm", "share_of_atoms": 0.667, "formation_energy_eV_per_atom": -0.69, "structure_is_by_analogy": true}, {"formula": "TaRu", "space_group": "P2/m", "share_of_atoms": 0.333, "formation_energy_eV_per_atom": -0.429, "structure_is_from": "our own calculations"}], "energy_above_that_mixture_meV_per_atom": 70}, "notes_on_the_results": {"notes": ["No lower state came from starting with parallel or opposed spins."]}, "run_times": {"relaxation_and_ground_state": ["The learned potential PET-MAD, first guess at the structure, which DFT may not use (12 atoms): 9 s on 4 vCPUs (AMD EPYC).", "r²SCAN single point, 16 runs (12 atoms): from 13 s (168 k-points, light settings) to 44 s (168 k-points, spin-polarised, light settings) on 4 vCPUs (AMD EPYC), summing to 7.5 min.", "r²SCAN single point, 7 runs: from 15 s (12 atoms, 480 k-points) to 23 s (24 atoms, 84 k-points, spin-polarised, light settings) on 16 vCPUs (AMD EPYC), summing to 2.3 min.", "r²SCAN relaxation, 2 runs (12 atoms): 12 s (200 k-points, 6 steps) and 22 s (480 k-points, 5 steps) on 16 vCPUs (AMD EPYC).", "r²SCAN single point with band energies (12 atoms, 224 k-points, bands at 224 k-points): 17 s on 16 vCPUs (AMD EPYC).", "r²SCAN single point with density of states (12 atoms, 120 k-points, 960-point k-mesh for the density of states): 13 s on 16 vCPUs (AMD EPYC).", "r²SCAN+SOC single point with density of states (12 atoms, 120 k-points, 960-point k-mesh for the density of states): 41 s on 16 vCPUs (AMD EPYC).", "Together these used 95 vCPU-minutes."]}}